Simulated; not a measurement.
{"formula": "RbLiReBr6", "space_group": "P-31c", "property": "effective masses", "method": {"name": "r²SCAN+rVV10 without spin–orbit coupling or phonons, as the bare bands' conductivity masses, averaged over each edge's carriers at 300 K", "program": "The DFT code and BoltzTraP2 26.3.1"}, "notes": ["A carrier's mass is the harmonic mean over directions.", "The distance to the next band is the least at one k-point, among the states within 0.1 eV of the edge.", "The masses are averaged over magnetic domains.", "Spin–orbit coupling on its heavy atoms can change the masses markedly.", "The moments are held in their order, which a real crystal may have lost at 300 K. Another order, even of nearly the same energy, can halve or double a heavy mass.", "The remaining notes are on the crystal's structure and ground state.", "Without a U, the gap in r²SCAN+rVV10 of a compound with moments on an open d shell can be several times too narrow.", "With spin–orbit coupling a gap in r²SCAN+rVV10 is usually too narrow, so it needn't be nearer the real one than the gap without.", "The magnetic orders were compared without spin–orbit coupling, which is strong on Re, and can change which is lowest.", "r²SCAN+rVV10 can choose the wrong magnetic order, or give one to a crystal that really has none."], "caution": "Some of these results are doubtful; see the notes after them.", "values": {"electron_mass_mₑ": 8.7, "electron_masses_by_direction_mₑ": {"in the ab plane": 6.8, "along c": 21}, "electron_density_of_states_mass_mₑ": 9.0, "effective_density_of_conduction_states_at_300_K_per_cm3": 6.8e+20, "distance_to_the_next_conduction_band_of_its_spin_eV": 0.0, "hole_mass_mₑ": 5.5, "hole_masses_by_direction_mₑ": {"in the ab plane": 5.1, "along c": 6.5}, "hole_density_of_states_mass_mₑ": 4.8, "effective_density_of_valence_states_at_300_K_per_cm3": 2.7e+20, "distance_to_the_next_valence_band_of_its_spin_eV": 0.0}, "structure": {"cell": {"a": 6.738, "c": 15.101}, "sites": [["Rb", "2b", 0, 0, 0], ["Li", "2c", "1/3", "2/3", 0.25], ["Re", "2d", "2/3", "1/3", 0.25], ["Br", "12i", 0.0192, 0.3725, 0.6533]], "relaxed_in": "r²SCAN+rVV10", "starting_structure": "a calculated one from the Alexandria database"}, "ground_state": {"method": "r²SCAN+rVV10", "program": "dft", "energy_above_hull_meV_per_atom": 68, "magnetic_order": "antiferromagnetic"}, "notes_on_the_results": {"notes": ["The magnetic cell is twice as large as the crystal's primitive cell. That folds the bands, so the next band can be the same one, brought from another wavevector.", "The remaining notes are on the crystal's structure and ground state.", "The ground state's band edges weren't searched for again with spin–orbit coupling, so its gap with that may be too wide."], "on_the_method": {"known_error": "We have no test on magnets or on bands as narrow as its electrons' and holes', whose masses depend strongly on the functional, and whose real carriers often hop as small polarons."}}, "run_times": {"this_property": ["r²SCAN+rVV10 single point with band energies, 7 runs (36 atoms, 54 k-points, spin-polarised): from 1.8 min (bands at 28 k-points) to 5.5 min (bands at 130 k-points) on 16 vCPUs (Intel Xeon), summing to 27 min.", "BoltzTraP2, band interpolation and Boltzmann transport (36 atoms, 24 bands, 142 irreducible k-points): 5 s on 4 vCPUs (Intel Xeon).", "Together these used 7.2 vCPU-hours."]}}